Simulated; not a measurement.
{"formula": "Cd3TeS2", "space_group": "Fdd2", "property": "point defect", "of": {"defect": "S vacancy", "site": ["S", "8a", 0, 0, 0.1355]}, "method": {"name": "DD-RSH-CAM supercell at one k-point, with the atoms held where r²SCAN+rVV10 left them after a search in PBEsol, and corrected for its size", "program": "VASP 6.6.1, with our DFT code for the band gap and the permittivities, and pydefect 0.10.1 for the correction", "known_error": "Seven anion vacancies' levels were 0.2 eV from measured ones on average."}, "notes": ["Charges from +2 to 0 were calculated, in a supercell of 72 atoms whose images lie 12.1 Å apart. There, at one mean-value k-point, away from Γ, VASP relaxed nine defect structures with PBEsol, and then, with r²SCAN+rVV10, the best at each charge that the defect held. A relaxation stops, often at its first step in the second functional, once it is predicted to gain under 4 meV more in the first or 8 meV in the second, and that gain is counted. One that runs out of steps may have up to 50 meV left. The size correction (after Kumagai and Oba) uses a static permittivity of 9.8 to 9.9 by axis. Of three sites it is on the one that is lowest at a charge of +2, by 0.05 and 0.10 eV in PBEsol. Its other charges were started only there, and on another site its levels may differ.", "The remaining notes are on the crystal's structure and ground state.", "Without spin–orbit coupling, a narrow gap in r²SCAN+rVV10 of a compound of Sb, Te, Hg or Tl can be too wide as well as too narrow."], "caution": "Some of these results are doubtful; see the notes after them.", "values": {"host_band_gap_eV": 2.1, "stable_charges": [2, 0], "further_charges_may_be_stable": true, "transition_levels": [{"charges": "+2/0", "above_valence_band_eV": 1.26, "below_conduction_band_eV": 0.83}]}, "structure": {"cell": {"a": 8.579, "b": 25.74, "c": 12.114}, "sites": [["Cd", "16b", 0.0005, 0.2406, 0], ["Cd", "16b", 0.0184, 0.4186, 0.5164], ["Cd", "16b", 0.0182, 0.0783, 0.511], ["Te", "16b", 0.0017, 0.3295, 0.1331], ["S", "8a", 0, 0, 0.1355], ["S", "8a", 0, 0, 0.6361], ["S", "16b", 0.0006, 0.164, 0.1334]], "relaxed_in": "r²SCAN+rVV10", "starting_structure": "a calculated one from the Alexandria database"}, "ground_state": {"method": "r²SCAN+rVV10", "program": "our DFT code", "energy_above_hull_meV_per_atom": 23, "magnetic_order": "none"}, "notes_on_the_results": {"notes": ["VASP then ran DD-RSH-CAM on two of the defect's structures and on the perfect cell, with the atoms held. Those are the states that were stable in r²SCAN or might become so, and the hybrid hasn't tested any other charge. The valence-band top is the perfect cell's highest level, moved by r²SCAN's step from its k-point to the true top, and the gap of 2.1 eV is DD-RSH-CAM's by our DFT code. These values leave out spin–orbit coupling, which narrows the ground state's gap by 0.10 eV. DD-RSH-CAM's share of exact exchange falls from 100% at short range to 16% at long range, which is the inverse of the crystal's electronic permittivity, and is half way between at 0.4 Å.", "As the Fermi level rises through the gap, the defect's charge goes from +2 to 0. (+2/0) lies 1.26 eV above the valence-band top and 0.83 eV below the conduction-band bottom. It takes more than one electron at once (negative U), and there the charge +1 lies 0.75 eV higher by a hydrogen-like estimate. No negative state was found to be stable in the gap.", "Counting from the valence-band top, the study from r²SCAN+rVV10's energies, in HSE06's gap of 1.7 eV, has (+2/0) at 0.82 eV. That puts (+2/0) 0.85 eV below HSE06's conduction-band bottom.", "At a charge of +2, its 4 nearest Cd (at first 2.56 Å away) move about 0.75 Å outwards. At a charge of 0, its 4 nearest Cd (at first 2.56 Å away) move by up to 0.7 Å outwards and 0.6 Å inwards.", "No run was made at a negative charge, since the search stops where PBEsol shows no level of the defect's own for more electrons, so such a state isn't ruled out."]}, "run_times": {"this_property": ["Our DFT code, r²SCAN DFPT permittivity and Born charges with their ground state (24 atoms, 48 k-points, further k-points of its own for the field's response): 3.5 min on 16 vCPUs (AMD EPYC).", "Our DFT code, RPA@r²SCAN dielectric matrix at one q-point with its ground state (24 atoms, 2 k-points, 2,790 empty bands, 100 eV screening cutoff): 2.2 min on 16 vCPUs (AMD EPYC).", "Our DFT code, DD-RSH-CAM single point (24 atoms, 32 k-points): 7.9 min on 32 vCPUs (AMD EPYC).", "Our DFT code, r²SCAN single point (24 atoms, 15 k-points): 34 s on 4 vCPUs (AMD EPYC).", "Our DFT code, r²SCAN single point (24 atoms, 75 k-points): 25 s on 16 vCPUs (AMD EPYC).", "Our DFT code, r²SCAN single point with band energies (24 atoms, 15 k-points, bands at 33 k-points): 31 s on 16 vCPUs (AMD EPYC).", "Our DFT code, r²SCAN single point with band energies (24 atoms, 15 k-points, bands at 4 k-points): 37 s on 4 vCPUs (AMD EPYC).", "Our DFT code, HSE06 single point (24 atoms, 32 k-points): 5.4 min on 32 vCPUs (AMD EPYC).", "Our DFT code, r²SCAN single point with band energies (24 atoms, 32 k-points, bands at 4 k-points): 42 s on 4 vCPUs (AMD EPYC).", "Our DFT code, r²SCAN DFPT Γ-point phonons, permittivity and Born charges with their ground state (24 atoms, 48 k-points, further k-points of its own for the field's response): 7.0 min on 16 vCPUs (AMD EPYC).", "pydefect, finite-size charge corrections, 9 runs: 2 to 6 s each on 4 vCPUs, summing to 23 s.", "Its runs, timed or not, include those on the perfect crystal, and the semilocal search for the defect's structures."]}}